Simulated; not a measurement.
{"formula": "Sr2Ir3PdAs4", "space_group": "P-4m2", "property": "relaxed structure and formation energy", "method": {"name": "r²SCAN", "program": "dft", "known_error": "On compounds other than oxides and halides in our tests, it missed measured formation enthalpies by 0.06 eV per atom and volumes by 1.6% on average. Its competing phases and elements may have used any of our builds. Put on one zero, their energies agreed within 0.13 meV per atom in nine of ten, but about one magnetic run in fifty ended in another state."}, "notes": ["A learned potential took the relaxation's first steps, and DFT finished it. No distortion of lower symmetry was looked for, except any that an order of spins or orbitals brings, so the crystal may be unstable against one.", "The values with spin–orbit coupling rest on a further run, with no atom moved. All the others leave it out.", "The hull is built from a list of measured and predicted phases of these elements, in the same method. Most of those were relaxed by a learned potential and then loosely by DFT, which in a few left the potential's cell as it was.", "In our tests the cohesive energies of 22 transition metals missed by 0.4 eV per atom on average, and a compound carries its elements' errors in proportion.", "The states at the Fermi level are averaged over about 0.1 eV.", "A label such as Ir1 counts that element's sites, in the structure's order.", "Our list of phases has no other structure of this formula, so none was compared."], "structure": {"cell": {"a": 4.42, "c": 9.789}, "sites": [["Sr", "2g", 0, 0.5, 0.2564], ["Ir", "1a", 0, 0, 0], ["Ir", "2g", 0, 0.5, 0.6139], ["Pd", "1b", 0.5, 0.5, 0], ["As", "1c", 0.5, 0.5, 0.5], ["As", "1d", 0, 0, 0.5], ["As", "2g", 0, 0.5, 0.866]], "relaxed_in": "r²SCAN", "before_relaxation": {"source": "a calculated one from the Alexandria database", "space_group": "P-4m2", "cell": {"a": 4.443, "c": 9.909}, "sites": [["Sr", "2g", 0, 0.5, 0.2555], ["Ir", "1a", 0, 0, 0], ["Ir", "2g", 0, 0.5, 0.6166], ["Pd", "1b", 0.5, 0.5, 0], ["As", "1c", 0.5, 0.5, 0.5], ["As", "1d", 0, 0, 0.5], ["As", "2g", 0, 0.5, 0.8666]]}}, "values": {"formation_energy_eV_per_atom": -0.706, "energy_above_hull_meV_per_atom": 64, "cohesive_energy_eV_per_atom": 4.76, "band_gap_eV": 0.0, "states_at_fermi_level_per_eV_per_atom": 0.41, "unenhanced_sommerfeld_coefficient_mJ_per_K2_per_mol_of_atoms": 0.96, "density_g_per_cm3": 10.06, "volume_Å3_per_atom": 19.12, "magnetic_order": "none", "formation_energy_with_spin_orbit_eV_per_atom": -0.701, "band_gap_with_spin_orbit_eV": 0.0, "states_at_fermi_level_with_spin_orbit_per_eV_per_atom": 0.41, "dimensions_of_bonding": 3, "is_polar": false, "nearest_neighbours_Å": {"Ir–As": 2.47, "Pd–As": 2.57, "Sr–As": 3.25}, "neighbours": {"Sr": "8 As (4 at 3.25 and 4 at 3.35 Å), 6 Ir (2 at 3.34 and 4 at 3.37 Å) and 2 Pd at 3.34 Å [1 more As at 3.82 Å]", "Ir1": "4 As at 2.57 Å and 4 Pd at 3.13 Å [IrAs₄ tetrahedron, angles 105 to 119°]", "Ir2": "5 As (1 at 2.47 and 4 at 2.48 Å) [distorted IrAs₅ square pyramid]", "Pd": "4 As at 2.57 Å and 4 Ir at 3.13 Å [PdAs₄ tetrahedron, angles 105 to 119°]", "As1 and As2": "4 Ir at 2.48 Å and 4 Sr at 3.25 Å", "As3": "3 Ir (1 at 2.47 and 2 at 2.57 Å), 2 Pd at 2.57 Å and 4 Sr at 3.35 Å"}, "shortest_distances_of_other_pairs_Å": {"Ir–Ir": 3.84}, "lowest_mixture_of_other_formulas": [{"formula": "SrIr2As2", "space_group": "P3_221", "share_of_atoms": 0.5, "formation_energy_eV_per_atom": -0.725, "structure_is_by_analogy": true}, {"formula": "SrPdAs", "space_group": "I4_1md", "share_of_atoms": 0.3, "formation_energy_eV_per_atom": -1.082, "structure_is_from": "OQMD"}, {"formula": "IrAs2", "space_group": "P2_1/c", "share_of_atoms": 0.15, "formation_energy_eV_per_atom": -0.555, "structure_is_from": "the Materials Project"}, {"formula": "Ir", "share_of_atoms": 0.05}], "energy_above_that_mixture_meV_per_atom": 64}, "notes_on_the_results": {"notes": ["Through its 8 As, Sr shares faces with 4 Sr and 5 Ir, edges with 4 Sr, 2 Ir and 2 Pd, and corners with 4 Sr, 8 Ir and 4 Pd. Through its 4 As, Ir1 shares edges with 4 Sr and 4 Pd, and corners with 8 Sr and 8 Ir (Ir–As–Ir 119 to 121°). Through its 5 As, Ir2 shares faces with 5 Sr, edges with 4 Ir, and corners with 4 Sr, 6 Ir (Ir–As–Ir 121 to 126°) and 2 Pd. Through its 4 As, Pd shares edges with 4 Sr and 4 Ir, and corners with 8 Sr, 4 Ir and 4 Pd (Pd–As–Pd 119°).", "The formation energy is relative to fcc Sr (ferromagnetic in r²SCAN, unlike the real metal; the moments lower that metal by about 8 meV per Sr atom), fcc Ir, fcc Pd (ferromagnetic in r²SCAN, unlike the real metal; the moments lower that metal by about 10 meV per Pd atom) and black As (not its usual form).", "No lower state came from starting with parallel or opposed spins."]}, "run_times": {"relaxation_and_ground_state": ["The learned potential PET-MAD, first guess at the structure, which DFT may not use (10 atoms): 10 s on 4 vCPUs (AMD EPYC).", "r²SCAN single point, 9 runs (10 atoms): from 9 s (192 k-points, light settings) to 24 s (75 k-points, spin-polarised) on 4 vCPUs, summing to 2.2 min.", "r²SCAN single point, 3 runs (20 atoms, spin-polarised, light settings): from 12 s (98 k-points) to 22 s (128 k-points) on 16 vCPUs (AMD EPYC), summing to 50 s.", "r²SCAN relaxation (10 atoms, 196 k-points, 5 steps): 39 s on 4 vCPUs (Intel Xeon).", "r²SCAN single point with band energies (10 atoms, 256 k-points, bands at 126 k-points): 16 s on 16 vCPUs (Intel Xeon).", "r²SCAN single point with density of states (10 atoms, 147 k-points, 1,176-point k-mesh for the density of states): 14 s on 16 vCPUs (Intel Xeon).", "r²SCAN+SOC single point with density of states (10 atoms, 147 k-points, 1,176-point k-mesh for the density of states): 36 s on 16 vCPUs (AMD EPYC).", "Together these used 43 vCPU-minutes."]}}